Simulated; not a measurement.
{"formula": "Na2DyYS4", "space_group": "P2/m", "property": "refractive index and optical absorption", "method": {"name": "r²SCAN by independent particles, moved to HSE06's gap, without excitons, local fields, phonons or spin–orbit coupling", "program": "our DFT code", "known_error": "We have no test with 4f electrons held in the core, and in our tests on 54 other crystals with direct gaps over 1.2 eV, it missed the refractive index measured below the gap by 3% on average."}, "notes": ["The 4f electrons of Dy are held in the core, so every transition from or to them is missing, and the real crystal can absorb light below these onsets.", "The onsets share the error of HSE06's gap. In our tests on six semiconductors with 4f electrons in the core, HSE06's gap was narrower than the measured one, mostly an edge of absorption, by 0.35 eV on average and by up to 0.6.", "The remaining notes are on the crystal's structure and ground state.", "Dy is calculated as trivalent, with its 4f electrons held in the core, so their moment and levels are left out. Its PAW file is pslibrary's, regenerated with an added f projector that was set by agreement with VASP.", "The gap in r²SCAN is usually too narrow, but the 4f levels that are left out, above all Pr's and Tb's, can really lie inside a wide gap, and make the real one narrower still."], "structure": {"cell": {"a": 6.881, "b": 3.973, "c": 7.002, "beta": 109.12}, "sites": [["Na", "1a", 0, 0, 0], ["Na", "1e", 0.5, 0.5, 0], ["Dy", "1f", 0, 0.5, 0.5], ["Y", "1g", 0.5, 0, 0.5], ["S", "2m", 0.2424, 0, 0.7283], ["S", "2n", 0.2569, 0.5, 0.2716]], "relaxed_in": "r²SCAN", "starting_structure": "a calculated one from the Alexandria database"}, "values": {"refractive_index_at_long_wavelengths": 2.21, "electronic_permittivity": 4.88, "refractive_index_at_589_nm": 2.31, "refractive_index_at_589_nm_by_polarisation": {"perpendicular to the ab plane": 2.22, "along a": 2.36, "along b": 2.36}, "birefringence_at_long_wavelengths": 0.11, "birefringence_at_589_nm": 0.136, "abbe_number": 16, "onset_of_direct_absorption_at_1_per_μm_eV": 4.03, "onset_above_band_gap_eV": 0.8, "onset_of_direct_absorption_at_10_per_μm_eV": 4.08, "direct_absorption_at_589_nm_per_μm": 0, "efficiency_of_an_ideal_solar_cell_0.5_μm_thick_by_direct_absorption_percent": 0.0}, "ground_state": {"method": "r²SCAN", "program": "our DFT code", "energy_above_hull_meV_per_atom": 0, "magnetic_order_without_4f_moments": "none"}, "notes_on_the_results": {"notes": ["Every transition is moved up by 0.55 eV, which makes the least direct gap 3.23 eV, as in HSE06. That is also its band gap.", "The transition across r²SCAN's least direct gap, at Γ, is forbidden or nearly so: its Kane energy 2|p|²/m is under 0.01 eV. The first transition at that point whose mean Kane energy is 1 eV or more lies 0.83 eV higher.", "Direct absorption that is under 1 per μm, but can still matter in a thick piece, begins at the least direct gap of 3.23 eV.", "The polarisations' onsets lie close together: their spread, from where one reaches 1 per μm to where all do, is 0.01 eV.", "Up to 10 eV, the mean ε₂, smoothed by 0.1 eV, has peaks of 9.0 at 4.6 eV and 9.2 at 7.2 eV."]}, "run_times": {"this_property": ["Our DFT code, HSE06 single point with band energies (8 atoms, 54 k-points, bands at 5 k-points): 57 s on 16 vCPUs (Intel Xeon).", "Our DFT code, r²SCAN single point with independent-particle optics (8 atoms, 96 k-points, 24-point k-mesh for the optics, 77 bands, k·p interpolation between the k-points): 84 s on 4 vCPUs (Intel Xeon).", "Our DFT code, r²SCAN single point with independent-particle optics (8 atoms, 96 k-points, 1 k-point for the optics, 26 empty bands): 25 s on 4 vCPUs (Intel Xeon).", "Together these used 22 vCPU-minutes."]}}